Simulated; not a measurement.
{"material": "amorphous SiO₂/largely crystalline HfO₂ with an oxide layer of 50% Sc and 50% Zr", "family": "dipole layers between amorphous silica and largely crystalline hafnia", "design": {"dopant": "Sc", "codopant": "Zr", "share": 50}, "added_cations_1e14_per_cm2": {"Sc": 3.63, "Zr": 3.63}, "method": "Learned potentials made this structure. NEP89 quenched the two films, and PET-MAD relaxed them, and then, with every mass set to 25 u, melted the middle of the stack at 5000 K, held it at 3200 K for 4.5 ps, cooled it to 1400 K in 9 ps and then to 100 K, and relaxed it. r²SCAN at 500 eV (PAW, Γ point, dipole correction) then relaxed it for up to 12 steps, towards 0.12 eV/Å. Atoms tagged 0 stayed where the potentials put them, and those tagged 2 moved as one body. The undoped stacks' and crystalline oxides' values were calculated beforehand in the DFT code, with the same PAW files. A threshold shift is the vacuum step of a blank, which is the same stack with a layer of HfO₂, less this stack's.", "check_against_measurements": "This method missed its check: for six elements, differences between mean shifts were 0.32 V off, where 0.25 was allowed and predicting no change gives 0.44. That supports a large change's direction, and not its size. The other quantities are unchecked. Measured with Sc alone, in other stacks: −0.05 V for a whole film of its oxide, with fixed charge taken out (Adachi et al., ECS Transactions 11(4), 157, 2007). No measured shift was compared for Zr.", "limits": "There is no silicon channel, gate metal or fixed charge, and the layer was put at the interface by hand. The potentials have no explicit long-range electrostatics. PET-MAD's energies favour large dipoles more than r²SCAN's do, so it probably exaggerates differences between layers. The slab's free faces can set its gap. The melt's height is fixed by an assumed volume for each oxide, which the added thickness mostly repeats.", "note": "This is one small glass. Its step scatters from glass to glass by 0.6 to 1.2 V, depending on the layer, so only the mean of many is a prediction. A state's shares are as the DFT code divides it among the atoms, and another division would give other shares.", "zero_of_the_shifts": "The blank only adds HfO₂ to HfO₂, which should shift nothing, yet its vacuum step lies 0.26 ± 0.05 V from that of the stack with no layer, for an unknown cause. So the zero of these shifts is unsure by about that much, and those from the blank were mostly more negative than the measured ones. This layer's mean shift is negative from the blank and positive from the stack with no layer, so the calculation doesn't show which way it moves a threshold.", "threshold_shift_of_all_cells_V": {"mean": -0.01, "standard_error": 0.059, "cells": 127, "mean_from_the_stack_with_no_layer": 0.251}, "r2SCAN": {"vacuum_step_hafnia_less_silica_eV": -1.348, "slab_gap_eV": 4.352, "highest_filled_state_shares": {"Si": 0.0, "O": 0.95, "Hf": 0.04, "Sc": 0.0, "Zr": 0.0}, "lowest_empty_state_shares": {"Si": 0.0, "O": 0.33, "Hf": 0.13, "Sc": 0.15, "Zr": 0.38}, "threshold_shift_V": 0.386, "largest_force_left_eV_per_angstrom": 0.099, "dopants": {"Sc": {"effective_coordination_number": 4.95, "oxygen_bond_angstrom": 2.097, "share_of_its_oxygens_on_Si": 0.19, "share_of_its_oxygens_on_Hf": 0.62}, "Zr": {"effective_coordination_number": 5.41, "oxygen_bond_angstrom": 2.091, "share_of_its_oxygens_on_Si": 0.19, "share_of_its_oxygens_on_Hf": 0.56}}, "Si_O_Si_bridges": 44, "oxygens_on_one_Si": 8, "O_O_bonds": 0}, "structure_from_the_learned_potentials": {"cell_angstrom": [10.5, 10.5, 29.0], "elements": "Si O Si O O Si Si O Si O O O O Si O Si O O O O Si O Si O O Si Si Si O O O O Si O O Si O O O Si O O O Si O Si O O O O O O O Si Si O O O O O O O Si Si Si O Si O O Si O O Hf Hf Hf Hf Hf O O O Hf Hf O Hf Hf O O O O O O Hf O O O O O O Hf Hf O Hf O O O O O O Hf O O O Hf O Hf O Hf Hf O O O O O Hf O Hf O O O O O Hf Hf O Hf Hf O O O O O O O O O O O Sc O Sc O Zr O O Zr O O Sc Zr O O O O Zr O Sc", "tags": "1111001010010000000001011110000101010010101000101011001100011111111100112221222221112211211212121111121211121212221211212212121212211221211121221111111111111111111111", "positions_angstrom": [[6.807, 4.724, 9.139], [6.548, 2.916, 18.08], [1.739, 1.873, 11.051], [10.472, 9.804, 10.351], [0.617, 8.298, 5.8], [5.634, 7.336, 8.48], [4.116, 3.445, 10.551], [6.863, 6.361, 8.93], [10.39, 9.071, 13.312], [8.092, 10.269, 7.876], [0.619, 5.64, 5.935], [4.816, 7.844, 9.772], [3.835, 1.949, 5.309], [0.667, 4.243, 6.765], [4.625, 6.351, 7.654], [8.202, 0.136, 6.281], [4.425, 3.103, 7.551], [7.179, 9.641, 5.469], [0.771, 4.534, 8.364], [8.822, 2.155, 8.51], [4.677, 1.736, 8.389], [5.271, 4.326, 9.698], [8.435, 2.931, 7.143], [2.352, 8.766, 9.814], [6.769, 4.923, 12.727], [5.438, 4.193, 13.292], [2.199, 0.55, 13.913], [1.352, 7.004, 6.395], [7.817, 1.752, 6.158], [5.42, 7.312, 5.308], [9.778, 3.491, 6.443], [10.346, 7.718, 12.436], [3.579, 0.453, 5.952], [8.176, 2.766, 12.561], [2.006, 3.444, 6.333], [3.323, 7.591, 10.37], [9.753, 10.49, 5.801], [1.272, 7.04, 8.029], [3.419, 7.624, 11.98], [5.799, 8.831, 5.874], [7.031, 8.216, 16.228], [2.869, 7.014, 5.847], [8.989, 1.246, 15.26], [7.788, 0.97, 8.924], [6.238, 1.427, 8.713], [0.658, 9.84, 6.297], [7.814, 4.317, 10.351], [2.009, 0.063, 5.742], [0.224, 6.13, 10.382], [0.725, 9.852, 7.906], [8.198, 0.617, 10.458], [9.479, 10.29, 12.648], [3.978, 0.544, 7.53], [3.627, 3.347, 6.155], [0.129, 6.164, 12.008], [1.957, 0.852, 9.785], [5.976, 8.555, 7.467], [4.214, 4.76, 5.556], [7.401, 4.099, 7.666], [1.473, 5.732, 12.801], [6.848, 10.182, 14.188], [4.25, 1.957, 9.923], [8.081, 4.267, 11.975], [1.262, 5.89, 9.182], [9.664, 0.456, 11.163], [4.548, 3.623, 12.079], [1.292, 9.916, 9.424], [9.363, 5.201, 12.366], [4.566, 9.791, 5.391], [4.319, 6.324, 6.051], [0.094, 1.814, 11.228], [2.744, 6.119, 9.87], [6.738, 4.42, 22.16], [9.325, 2.666, 23.259], [4.075, 9.669, 23.252], [0.009, 2.516, 16.06], [9.327, 9.666, 23.256], [8.178, 0.92, 23.684], [5.329, 6.167, 21.676], [2.607, 6.169, 21.871], [1.491, 4.42, 22.163], [10.456, 6.109, 19.502], [1.14, 2.336, 17.882], [10.338, 2.69, 19.52], [9.324, 6.165, 23.258], [5.369, 4.422, 23.635], [6.559, 9.675, 18.362], [1.147, 4.356, 19.95], [0.119, 7.922, 23.625], [9.696, 8.713, 14.738], [1.322, 1.444, 14.97], [1.492, 7.92, 22.155], [3.638, 0.167, 14.577], [8.177, 4.42, 23.687], [9.294, 6.345, 17.53], [0.118, 4.415, 23.633], [4.172, 6.785, 17.749], [1.23, 0.924, 20.018], [8.281, 9.737, 15.593], [7.564, 1.006, 18.244], [1.251, 7.861, 19.996], [6.74, 7.914, 22.157], [8.904, 9.783, 17.6], [2.604, 2.672, 21.875], [6.454, 1.072, 19.977], [6.339, 4.455, 20.121], [9.087, 2.505, 17.689], [0.08, 2.662, 21.677], [2.567, 0.821, 18.431], [7.859, 6.165, 21.865], [3.784, 9.686, 17.919], [5.326, 2.678, 21.676], [6.742, 0.919, 22.157], [2.604, 9.67, 21.864], [10.316, 9.695, 19.503], [5.368, 0.921, 23.624], [5.059, 9.68, 19.634], [2.61, 7.98, 18.411], [8.178, 7.912, 23.684], [3.917, 4.492, 19.401], [7.854, 2.671, 21.87], [2.928, 7.923, 23.682], [1.402, 9.634, 13.546], [4.075, 2.671, 23.261], [9.253, 7.936, 19.574], [1.489, 0.919, 22.157], [1.278, 9.64, 18.097], [2.928, 0.918, 23.683], [6.493, 7.827, 19.996], [0.077, 9.67, 21.671], [5.369, 7.92, 23.628], [7.684, 7.96, 18.239], [5.117, 2.814, 19.599], [2.928, 4.423, 23.692], [4.077, 6.17, 23.261], [5.198, 6.136, 19.568], [5.327, 9.665, 21.668], [1.4, 6.217, 17.951], [9.189, 0.902, 19.652], [3.928, 0.922, 19.89], [0.084, 6.165, 21.678], [9.198, 4.457, 19.353], [0.118, 0.914, 23.631], [7.851, 9.667, 21.875], [1.673, 7.01, 15.201], [4.465, 7.768, 15.05], [9.427, 4.296, 15.85], [5.184, 9.708, 15.31], [3.859, 2.345, 17.777], [7.443, 1.648, 13.99], [4.56, 5.358, 14.048], [3.025, 6.737, 13.703], [4.169, 4.545, 16.495], [1.389, 4.183, 16.134], [8.104, 4.485, 17.46], [2.356, 1.338, 12.472], [6.69, 4.599, 16.005], [2.685, 4.153, 17.777], [5.313, 6.19, 16.144], [6.454, 0.925, 16.392], [5.767, 2.881, 14.239], [3.916, 7.952, 19.924], [2.426, 3.344, 10.691], [0.388, 5.882, 16.122], [6.649, 6.142, 18.015], [5.426, 2.91, 16.316]]}, "structure_after_r2SCAN": {"cell_angstrom": [10.5, 10.5, 29.0], "elements": "Si O Si O O Si Si O Si O O O O Si O Si O O O O Si O Si O O Si Si Si O O O O Si O O Si O O O Si O O O Si O Si O O O O O O O Si Si O O O O O O O Si Si Si O Si O O Si O O Hf Hf Hf Hf Hf O O O Hf Hf O Hf Hf O O O O O O Hf O O O O O O Hf Hf O Hf O O O O O O Hf O O O Hf O Hf O Hf Hf O O O O O Hf O Hf O O O O O Hf Hf O Hf Hf O O O O O O O O O O O Sc O Sc O Zr O O Zr O O Sc Zr O O O O Zr O Sc", "tags": "1111001010010000000001011110000101010010101000101011001100011111111100112221222221112211211212121111121211121212221211212212121212211221211121221111111111111111111111", "positions_angstrom": [[6.783, 4.73, 9.106], [6.065, 3.216, 17.756], [1.638, 1.982, 10.933], [10.476, 9.853, 10.365], [0.617, 8.298, 5.8], [5.634, 7.336, 8.48], [4.008, 3.561, 10.399], [6.863, 6.361, 8.93], [10.365, 9.133, 13.268], [8.092, 10.269, 7.876], [0.619, 5.64, 5.935], [4.807, 7.849, 9.766], [3.835, 1.949, 5.309], [0.667, 4.243, 6.765], [4.625, 6.351, 7.654], [8.202, 0.136, 6.281], [4.425, 3.103, 7.551], [7.179, 9.641, 5.469], [0.771, 4.534, 8.364], [8.822, 2.155, 8.51], [4.677, 1.736, 8.389], [5.233, 4.369, 9.587], [8.435, 2.931, 7.143], [2.369, 8.835, 9.68], [6.602, 5.146, 12.546], [5.214, 4.521, 13.086], [2.02, 0.805, 13.842], [1.352, 7.004, 6.395], [7.817, 1.752, 6.158], [5.42, 7.312, 5.308], [9.778, 3.491, 6.443], [10.389, 7.816, 12.348], [3.579, 0.453, 5.952], [8.014, 2.959, 12.637], [2.006, 3.444, 6.333], [3.284, 7.661, 10.294], [9.753, 10.49, 5.801], [1.272, 7.04, 8.029], [3.249, 7.835, 11.887], [5.799, 8.831, 5.874], [6.735, 8.476, 15.88], [2.869, 7.014, 5.847], [8.716, 1.37, 15.071], [7.788, 0.97, 8.924], [6.238, 1.427, 8.713], [0.658, 9.84, 6.297], [7.772, 4.317, 10.326], [2.009, 0.063, 5.742], [0.158, 6.152, 10.331], [0.725, 9.852, 7.906], [8.152, 0.616, 10.462], [9.419, 10.325, 12.633], [3.978, 0.544, 7.53], [3.627, 3.347, 6.155], [0.036, 6.229, 11.944], [1.905, 0.923, 9.718], [5.976, 8.555, 7.467], [4.214, 4.76, 5.556], [7.401, 4.099, 7.666], [1.338, 5.762, 12.768], [6.63, 10.376, 13.967], [4.245, 2.02, 9.924], [7.945, 4.41, 11.953], [1.241, 5.894, 9.172], [9.622, 0.494, 11.147], [4.262, 4.014, 11.901], [1.275, 9.968, 9.404], [9.213, 5.375, 12.342], [4.566, 9.791, 5.391], [4.319, 6.324, 6.051], [-0.004, 1.882, 11.147], [2.714, 6.158, 9.873], [6.174, 4.754, 21.786], [8.761, 3.0, 22.885], [3.511, 10.003, 22.878], [-0.384, 2.849, 15.724], [8.763, 10.0, 22.882], [7.614, 1.254, 23.31], [4.765, 6.501, 21.302], [2.043, 6.503, 21.497], [0.927, 4.754, 21.789], [9.942, 6.433, 19.138], [0.67, 2.712, 17.538], [9.829, 3.024, 19.162], [8.76, 6.499, 22.884], [4.805, 4.756, 23.261], [5.989, 10.007, 17.835], [0.615, 4.686, 19.609], [-0.446, 8.256, 23.251], [9.571, 8.682, 14.636], [1.039, 1.705, 14.796], [0.927, 8.254, 21.781], [3.447, 0.542, 14.561], [7.613, 4.754, 23.313], [8.831, 6.666, 17.197], [-0.446, 4.749, 23.259], [3.683, 7.081, 17.427], [0.698, 1.249, 19.634], [8.121, 9.874, 15.248], [7.087, 1.329, 17.871], [0.716, 8.197, 19.606], [6.176, 8.248, 21.783], [8.447, 10.048, 17.304], [2.04, 3.006, 21.501], [5.927, 1.34, 19.587], [5.806, 4.782, 19.755], [8.619, 2.83, 17.321], [-0.484, 2.996, 21.303], [2.062, 1.144, 18.052], [7.295, 6.499, 21.491], [3.275, 10.002, 17.56], [4.761, 3.012, 21.302], [6.177, 1.253, 21.783], [2.04, 10.004, 21.49], [9.812, 10.014, 19.127], [4.803, 1.255, 23.25], [4.551, 10.003, 19.237], [2.106, 8.293, 18.026], [7.614, 8.246, 23.31], [3.402, 4.81, 19.043], [7.29, 3.005, 21.496], [2.364, 8.257, 23.308], [1.317, 9.808, 13.541], [3.511, 3.005, 22.887], [8.722, 8.256, 19.26], [0.925, 1.253, 21.783], [0.768, 9.967, 17.715], [2.364, 1.252, 23.309], [5.942, 8.222, 19.614], [-0.487, 10.004, 21.297], [4.805, 8.254, 23.254], [7.196, 8.287, 17.919], [4.601, 3.133, 19.228], [2.363, 4.757, 23.318], [3.512, 6.504, 22.887], [4.665, 6.455, 19.212], [4.763, 9.999, 21.294], [0.911, 6.502, 17.613], [8.662, 1.229, 19.283], [3.395, 1.24, 19.52], [-0.48, 6.499, 21.304], [8.678, 4.776, 19.022], [-0.446, 1.248, 23.257], [7.287, 10.001, 21.501], [1.412, 7.338, 15.057], [4.164, 8.099, 14.853], [8.998, 4.612, 15.519], [4.985, 9.972, 15.198], [3.375, 2.662, 17.42], [7.036, 1.866, 13.965], [4.393, 5.725, 13.828], [2.772, 6.999, 13.581], [3.731, 4.866, 16.16], [0.947, 4.539, 15.742], [7.666, 4.791, 17.114], [2.245, 1.512, 12.375], [6.273, 4.888, 15.684], [2.209, 4.507, 17.387], [4.948, 6.487, 15.882], [6.085, 1.371, 15.969], [5.404, 3.164, 13.98], [3.372, 8.291, 19.562], [2.317, 3.417, 10.461], [-0.063, 6.253, 15.754], [6.185, 6.46, 17.708], [4.92, 3.194, 15.991]]}, "run_times": ["melt and quench of 2 cells with the learned potential PET-MAD, 64 runs (166 atoms): 2,042 to 5,586 s each on 4 vCPUs (AMD EPYC, Intel Xeon).", "r²SCAN relaxation, 128 runs (166 atoms): 121 to 901 s each on 16 vCPUs (AMD EPYC, Intel Xeon).", "HSE06 single point, 4 runs (166 atoms): 577 to 1,641 s each on 16 vCPUs (AMD EPYC, Intel Xeon)."]}